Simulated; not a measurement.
{"formula": "UTe4Cl6", "space_group": "C2/m", "property": "band gap", "method": {"name": "HSE06, without phonons or spin–orbit coupling", "program": "dft", "known_error": "We have no test on such magnets, and in our tests on four magnetic dioxides of actinides HSE06 missed the measured gap by 0.3 eV on average."}, "notes": ["The least direct gap is taken within one spin.", "HSE06 with spin–orbit coupling isn't set up here for magnets.", "Spin–orbit coupling, which is left out, splits a partly filled f shell, and may change this gap markedly.", "Coordinates of k are in the reciprocal axes of the conventional cell.", "The remaining notes are on the crystal's structure and ground state.", "A partly filled 5f shell has several states in r²SCAN, and a calculation can end in one that is up to 0.1 eV per atom above the lowest, with another gap and another ranking of the magnetic orders.", "The ground state's moments on uranium are the spins alone, without the orbital moments that spin–orbit coupling brings. The real moments on uranium, and their order, may be quite different, or they may vanish.", "r²SCAN+rVV10 can give a metal moments that are too large, or that the real one lacks, and can choose the wrong order."], "caution": "The crystal's structure or ground state is in some doubt; see the notes after the results.", "structure": {"cell": {"a": 11.678, "b": 10.104, "c": 6.751, "beta": 110.83}, "sites": [["U", "2a", 0, 0, 0], ["Te", "4h", 0, 0.3102, 0.5], ["Te", "4i", 0.4125, 0, 0.6907], ["Cl", "4i", 0.1237, 0, 0.7519], ["Cl", "8j", 0.1474, 0.1845, 0.2273]], "relaxed_in": "r²SCAN+rVV10", "starting_structure": "a calculated one from the Alexandria database"}, "values": {"band_gap_eV": 0.86, "gap_type": "indirect", "valence_top_at": "zone-boundary point k = (1, 0, −0.5)", "conduction_bottom_at": "zone-boundary point k = (0, 0, 0.5)", "least_direct_gap_eV": 0.91, "least_direct_gap_at": "zone-boundary point k = (1, 0, −0.5)", "band_gap_with_spin_orbit_eV": null}, "ground_state": {"method": "r²SCAN+rVV10", "program": "dft", "energy_above_hull_meV_per_atom": 31, "band_gap_eV": 0.0, "band_gap_with_spin_orbit_eV": 0.0, "magnetic_order": "ferromagnetic", "kind_of_order_is_decided_in_this_method": false}, "notes_on_the_results": {"notes": ["Both edges belong to the majority spin.", "The structure was relaxed as a metal's, since r²SCAN+rVV10 leaves it no gap.", "The remaining notes are on the crystal's structure and ground state.", "The magnetic order is undecided, since the lowest states are too close to rank with confidence.", "A distortion to a lower symmetry strains the crystal by up to 1.0% and shifts atoms by up to 0.02 Å, which is averaged out in the structure that is given.", "r²SCAN puts the filled 5f levels of uranium too high and the empty ones too low, which can close a gap, and then makes its magnetic order unreliable. Such salts are usually insulators, so the real crystal may well have a gap.", "Spin–orbit coupling takes the ground state's density of states at the Fermi level from 0.48 to 0.58 per eV per atom."]}, "run_times": {"this_property": ["HSE06 single point with band energies, 3 runs (11 atoms, 45 k-points, spin-polarised): from 29 min to 58 min (both of those: bands at 14 k-points) on 32 vCPUs (Intel Xeon), summing to 2.3 h.", "PBEsol+U single point, 2 runs (11 atoms, 8 k-points, spin-polarised): 16 s to 3.6 min each on 4 vCPUs (Intel Xeon).", "PBEsol+U search for the lowest filling of the orbitals (11 atoms, 8 k-points, spin-polarised, light settings): 4.9 min on 4 vCPUs (Intel Xeon).", "Together these used 74 vCPU-hours."]}}